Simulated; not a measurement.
{"material": "amorphous Ta₀.₆Ba₀.₄O₁.₉ on GaN", "family": "amorphous insulators on GaN and silicon carbide", "design": {"channel": "GaN", "host": "Ta", "guest": "Ba", "share": 0.4, "nitrogen": 0}, "what": "one cell of amorphous Ta₀.₆Ba₀.₄O₁.₉", "formula": "Ba13Ta20O63", "method": "Quenched from the melt with the learned potential PET-MAD, which also gave the vibrations, and relaxed with its cell in r²SCAN (our DFT code). The gap with vibrations is from one snapshot, so its difference from the gap at rest is noisy. A gap is at Γ. It passes over one filled level for every 20 anions, and up to as many empty ones that are spread over fewer than ten atoms. The optical permittivity is from r²SCAN in VASP.", "check_against_measurements": {"summary": "Barriers for holes were compared with 18 photoemission values from three groups, mostly of simple oxides on GaN. A change of insulator within one group's values was 0.63 eV off, against 1.03 eV for predicting no change, but among the metal oxides alone it was hardly better than predicting no change. Barriers for electrons failed the same check (1.6 eV off, no better than no change), and oxynitrides, the interface's own dipole and the other properties are unchecked.", "properties": {"barrier for holes": {"bar": "missed, with an error in a change of 0.63 eV, where 0.5 was allowed and predicting no change gives 1.03", "least_change_taken_as_resolved": "0.65 eV"}}, "failed": {"barrier for electrons": "an error in a change of 1.63 eV, against a bar of 0.50 and 1.60 for predicting no change"}}, "known_limit": "Against 12 measured cases on GaN and SiC, ten of this method's conduction edges were within about 0.8 eV, as often high as low. MgO's was about 3 eV too low, and that of an oxide of Al and Ti 1.5 eV too high. So a change in the barrier for electrons between insulators was no better than predicting none.", "caveats": ["By our own rule, a cell is partly crystallised if its cations' strongest Bragg peak is over half a perfect crystal's. Glassy ones have 0.15 to 0.4 of it, and some lie between.", "The hybrid's gaps of these glasses can miss those of real films by about 2 eV either way. Silica's is 9.9 eV against a measured 8.9 (Afanas'ev and Stesmans, 2000), and MgO's barriers on GaN are 2.3 eV for holes and 0.1 for electrons, against a measured 1.2 and 2.8 (Supardan and colleagues, 2019)."], "quench_ps": 13.8, "partly_crystallised": false, "density_g_cm3": 6.486, "optical_permittivity_zz": 3.367, "gap_ev": {"r2scan": 4.283, "hse06": 5.388, "dielectric_dependent_pbe0": 6.601, "dielectric_dependent_pbe0_with_vibrations": 6.312}, "cations": {"Ba": {"anions_around": 6.769, "median_bond_angstrom": 2.756}, "Ta": {"anions_around": 5.65, "median_bond_angstrom": 1.984}}, "largest_force_left_ev_angstrom": 0.034, "structure_from_learned_potential": {"lattice_angstrom": [[12.032, 0.0, 0.0], [0.0, 12.032, 0.0], [0.0, 0.0, 12.032]], "sites_fractional": [["Ba", 0.2758, 0.3656, 0.2308], ["O", 0.7602, 0.4783, 0.9834], ["O", 0.2995, 0.4275, 0.013], ["O", 0.6576, 0.347, 0.6084], ["Ba", 0.9905, 0.0399, 0.0273], ["Ta", 0.2994, 0.9063, 0.0147], ["Ta", 0.8002, 0.5393, 0.131], ["Ta", 0.0826, 0.2771, 0.4637], ["O", 0.1357, 0.5653, 0.9611], ["O", 0.8671, 0.4996, 0.6726], ["O", 0.3238, 0.6571, 0.5202], ["Ta", 0.6472, 0.5859, 0.9206], ["O", 0.9798, 0.0904, 0.7715], ["O", 0.8302, 0.8094, 0.7244], ["O", 0.3474, 0.7405, 0.2929], ["Ta", 0.8337, 0.1633, 0.7932], ["Ta", 0.9109, 0.27, 0.2463], ["O", 0.3647, 0.9244, 0.1682], ["Ba", 0.6834, 0.8999, 0.9136], ["O", 0.6762, 0.4968, 0.2084], ["O", 0.6778, 0.2232, 0.8051], ["O", 0.0092, 0.1816, 0.1771], ["O", 0.8455, 0.9103, 0.1798], ["O", 0.5953, 0.0414, 0.0841], ["O", 0.2251, 0.4959, 0.3968], ["Ba", 0.5206, 0.6613, 0.1723], ["O", 0.7153, 0.6414, 0.7998], ["O", 0.1778, 0.9663, 0.9523], ["Ta", 0.4003, 0.7302, 0.8225], ["Ba", 0.9858, 0.5512, 0.3714], ["Ba", 0.7124, 0.9959, 0.3162], ["O", 0.6685, 0.1446, 0.4759], ["O", 0.0023, 0.943, 0.602], ["O", 0.1213, 0.7133, 0.4243], ["Ba", 0.3179, 0.4473, 0.5883], ["Ba", 0.2986, 0.1612, 0.8405], ["O", 0.0589, 0.1193, 0.4817], ["Ta", 0.1682, 0.4176, 0.8975], ["O", 0.4524, 0.2536, 0.6767], ["O", 0.2879, 0.379, 0.804], ["Ba", 0.9311, 0.6432, 0.8336], ["O", 0.536, 0.701, 0.9336], ["O", 0.0447, 0.8022, 0.1323], ["O", 0.5704, 0.4667, 0.8014], ["O", 0.3594, 0.0661, 0.0205], ["Ta", 0.4611, 0.0797, 0.1427], ["Ta", 0.4214, 0.4397, 0.9157], ["O", 0.8382, 0.6644, 0.229], ["O", 0.0613, 0.3397, 0.3217], ["O", 0.5582, 0.8312, 0.3296], ["O", 0.4785, 0.7627, 0.6987], ["O", 0.4756, 0.0419, 0.3006], ["Ta", 0.5606, 0.447, 0.3584], ["O", 0.4617, 0.2298, 0.1591], ["Ta", 0.7503, 0.2676, 0.4976], ["Ba", 0.6489, 0.6934, 0.589], ["O", 0.7055, 0.3697, 0.3872], ["O", 0.9012, 0.303, 0.8226], ["O", 0.2343, 0.2722, 0.4621], ["O", 0.7804, 0.2032, 0.2041], ["O", 0.2139, 0.0491, 0.6676], ["O", 0.8752, 0.8282, 0.9684], ["O", 0.3613, 0.9257, 0.46], ["O", 0.1609, 0.5926, 0.2104], ["O", 0.0859, 0.2509, 0.6483], ["Ta", 0.1203, 0.6636, 0.0843], ["O", 0.2555, 0.7563, 0.7867], ["Ba", 0.6581, 0.2736, 0.0435], ["Ba", 0.4224, 0.1504, 0.4881], ["Ta", 0.8472, 0.9219, 0.6276], ["O", 0.0214, 0.4097, 0.5352], ["Ta", 0.9554, 0.3804, 0.6865], ["O", 0.8561, 0.2521, 0.6249], ["O", 0.8898, 0.245, 0.4071], ["O", 0.7707, 0.041, 0.6964], ["Ta", 0.5761, 0.3191, 0.739], ["O", 0.9575, 0.6228, 0.0599], ["O", 0.4801, 0.2946, 0.8925], ["Ta", 0.8877, 0.7794, 0.1148], ["O", 0.7716, 0.8742, 0.5055], ["O", 0.5747, 0.5784, 0.4294], ["O", 0.2499, 0.7553, 0.0478], ["O", 0.1254, 0.2845, 0.9477], ["O", 0.4083, 0.8754, 0.9088], ["O", 0.8091, 0.1, 0.9292], ["Ba", 0.2177, 0.8332, 0.5983], ["O", 0.0674, 0.4549, 0.7767], ["O", 0.3818, 0.5707, 0.8322], ["Ta", 0.0722, 0.092, 0.6391], ["O", 0.7247, 0.6736, 0.045], ["O", 0.4688, 0.3598, 0.445], ["Ta", 0.2526, 0.6463, 0.3868], ["O", 0.4548, 0.4797, 0.2492], ["O", 0.8951, 0.4205, 0.1841], ["Ta", 0.4171, 0.8845, 0.3252], ["O", 0.5303, 0.4933, 0.0133]]}, "structure_after_r2scan": {"lattice_angstrom": [[11.002, -0.204, 0.225], [-0.204, 11.859, -0.174], [0.225, -0.174, 12.592]], "sites_fractional": [["Ba", 0.2908, 0.3499, 0.2267], ["O", 0.763, 0.4804, 0.0153], ["O", 0.289, 0.3771, 0.0177], ["O", 0.7352, 0.3715, 0.632], ["Ba", 0.9723, 0.058, 0.0393], ["Ta", 0.2793, 0.8907, 0.013], ["Ta", 0.8002, 0.5442, 0.1591], ["Ta", 0.1124, 0.3473, 0.4716], ["O", 0.1384, 0.5345, 0.9811], ["O", 0.9044, 0.5331, 0.6804], ["O", 0.3378, 0.6758, 0.5107], ["Ta", 0.6629, 0.5821, 0.938], ["O", 0.9975, 0.117, 0.7587], ["O", 0.8586, 0.7559, 0.5877], ["O", 0.3213, 0.7559, 0.2941], ["Ta", 0.8218, 0.1315, 0.7687], ["Ta", 0.9434, 0.2708, 0.2407], ["O", 0.3355, 0.9248, 0.1586], ["Ba", 0.6728, 0.8863, 0.9081], ["O", 0.6509, 0.5166, 0.239], ["O", 0.6492, 0.1599, 0.7335], ["O", 0.0731, 0.201, 0.1793], ["O", 0.8523, 0.9136, 0.1845], ["O", 0.597, 0.0315, 0.0802], ["O", 0.1578, 0.5137, 0.4636], ["Ba", 0.4901, 0.6698, 0.1656], ["O", 0.7576, 0.6669, 0.8455], ["O", 0.1474, 0.9337, 0.9465], ["Ta", 0.39, 0.7066, 0.839], ["Ba", 0.9367, 0.6006, 0.4346], ["Ba", 0.7091, 0.0376, 0.3024], ["O", 0.6516, 0.1838, 0.4816], ["O", 0.0083, 0.9775, 0.5691], ["O", 0.125, 0.731, 0.4284], ["Ba", 0.3331, 0.4888, 0.6285], ["Ba", 0.2562, 0.1277, 0.839], ["O", 0.0911, 0.1801, 0.4661], ["Ta", 0.1407, 0.3846, 0.9106], ["O", 0.4837, 0.3199, 0.6598], ["O", 0.2713, 0.3478, 0.8179], ["Ba", 0.9961, 0.657, 0.8408], ["O", 0.5346, 0.6897, 0.9486], ["O", 0.0682, 0.7924, 0.1303], ["O", 0.6196, 0.4694, 0.8224], ["O", 0.346, 0.0507, 0.0049], ["Ta", 0.4488, 0.0796, 0.1251], ["Ta", 0.419, 0.4116, 0.9249], ["O", 0.854, 0.6683, 0.2468], ["O", 0.0706, 0.3587, 0.3293], ["O", 0.5501, 0.8564, 0.2925], ["O", 0.4956, 0.7229, 0.728], ["O", 0.442, 0.0672, 0.2797], ["Ta", 0.5519, 0.4601, 0.3701], ["O", 0.4649, 0.2322, 0.1173], ["Ta", 0.7773, 0.2845, 0.4877], ["Ba", 0.6806, 0.6066, 0.6464], ["O", 0.7229, 0.4072, 0.4116], ["O", 0.8214, 0.2989, 0.7992], ["O", 0.2779, 0.3329, 0.4806], ["O", 0.8264, 0.1882, 0.1622], ["O", 0.2187, 0.0901, 0.6387], ["O", 0.8882, 0.8319, 0.9782], ["O", 0.3603, 0.943, 0.4521], ["O", 0.176, 0.5766, 0.2207], ["O", 0.0861, 0.3089, 0.6378], ["Ta", 0.1298, 0.6417, 0.1], ["O", 0.2397, 0.7152, 0.7762], ["Ba", 0.6863, 0.2644, 0.0276], ["Ba", 0.4162, 0.1658, 0.4915], ["Ta", 0.8489, 0.9096, 0.5824], ["O", 0.939, 0.391, 0.5218], ["Ta", 0.9238, 0.3808, 0.6858], ["O", 0.8754, 0.1976, 0.6101], ["O", 0.8715, 0.214, 0.3718], ["O", 0.7856, 0.9713, 0.7142], ["Ta", 0.6125, 0.3139, 0.7411], ["O", 0.9562, 0.6152, 0.0718], ["O", 0.5074, 0.2821, 0.8769], ["Ta", 0.8885, 0.7817, 0.116], ["O", 0.7595, 0.9392, 0.4733], ["O", 0.5337, 0.5116, 0.5088], ["O", 0.2725, 0.7226, 0.0302], ["O", 0.0813, 0.2482, 0.9508], ["O", 0.3976, 0.8637, 0.9019], ["O", 0.7921, 0.0944, 0.9081], ["Ba", 0.2212, 0.8466, 0.5894], ["O", 0.0289, 0.4273, 0.809], ["O", 0.3808, 0.5421, 0.8484], ["Ta", 0.0647, 0.1337, 0.6075], ["O", 0.7266, 0.6795, 0.0772], ["O", 0.4884, 0.3203, 0.3473], ["Ta", 0.2548, 0.6389, 0.3932], ["O", 0.4058, 0.537, 0.3226], ["O", 0.892, 0.4186, 0.1947], ["Ta", 0.397, 0.9033, 0.3125], ["O", 0.5197, 0.4824, 0.0233]]}, "run_times": ["r²SCAN and HSE06 on the channel's crystal in our DFT code (4 atoms): 11 s on 16 vCPUs (Intel Xeon).", "melt, quench and vibrations of the glass with PET-MAD, 6 runs (96 atoms): 1,093 to 2,024 s each on 4 vCPUs (AMD EPYC, Intel Xeon).", "r²SCAN relaxation of the glass in our DFT code, 6 runs (96 atoms): 195 to 939 s each on 16 vCPUs (AMD EPYC, Intel Xeon).", "levels of the glass in our DFT code, once with HSE06 and twice with dielectric-dependent PBE0, 6 runs (96 atoms): 274 to 909 s each on 16 vCPUs (AMD EPYC, Intel Xeon).", "melt and quench of the insulator on the channel with PET-MAD, 10 runs (273 atoms): 999 to 2,348 s each on 16 vCPUs (AMD EPYC, Intel Xeon).", "r²SCAN relaxation of the stack in our DFT code, 10 runs (363 atoms): 420 to 956 s each on 16 vCPUs (AMD EPYC, Intel Xeon)."]}